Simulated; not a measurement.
{"formula": "CaNiPtO4", "space_group": "Imma", "property": "lattice thermal conductivity", "of": {"temperature_K": 300}, "method": {"name": "harmonic phonons by finite displacements in r²SCAN+U", "program": "Our DFT code for the forces and phonopy 4.13 for the interpolation, with our own scripts for the force constants and sums", "known_error": "In our tests of r²SCAN, 11 of 136 crystals with a measured structure had an imaginary mode, and in 7 crystals whose lowest mode was at 20i to 73i cm⁻¹, VASP's lay within 9 cm⁻¹ of it."}, "notes": ["Wavevectors q are in the reciprocal axes of the conventional cell.", "The values leave out spin–orbit coupling.", "The remaining notes are on the crystal's structure and ground state.", "In our tests on oxides of divalent Mn or Ni, the gap in r²SCAN with a U was mostly too narrow, by up to 1.8 eV.", "r²SCAN+U can choose the wrong magnetic order, or give one to a crystal that really has none."], "structure": {"cell": {"a": 6.098, "b": 6.235, "c": 9.171}, "sites": [["Ca", "4e", 0, 0.25, 0.6374], ["Ni", "4c", 0.25, 0.25, 0.25], ["Pt", "4a", 0, 0, 0], ["O", "8h", 0, 0.0282, 0.2206], ["O", "8i", 0.2129, 0.25, 0.0159]], "relaxed_in": "r²SCAN+U (U = 2.4 eV on Ni)", "starting_structure": "a calculated one from the Alexandria database"}, "values": {"conductivity_W_per_m_K": null}, "ground_state": {"method": "r²SCAN+U", "program": "our DFT code", "energy_above_hull_meV_per_atom": 66, "magnetic_order": "antiferromagnetic"}, "notes_on_the_results": {"notes": ["No conductivity was calculated, since the Boltzmann equation needs every phonon to be real.", "There are imaginary modes at 1 of the 5 wavevectors that were calculated. The lowest calculated mode is 44i cm⁻¹ at the zone-boundary point q = (0, 0, 1). It has 41% of its kinetic energy on O, 38% on Ni and 21% on Ca, and moves the atoms mostly along a. O moves furthest. So the crystal would distort at 0 K, unless zero-point motion prevents it. Heat can make such a structure stable, which harmonic phonons can't show."]}, "run_times": {"this_property": ["Our DFT code, r²SCAN+U single point, 65 runs (spin-polarised): from 18 s (28 atoms, 64 k-points) to 2.0 min (56 atoms, 32 k-points) on 16 vCPUs, summing to 82 min.", "Our DFT code, PBEsol+U single point (28 atoms, 24 k-points, spin-polarised): 23 s on 4 vCPUs (AMD EPYC).", "Our DFT code, PBEsol+U single point (28 atoms, 120 k-points, spin-polarised): 30 s on 16 vCPUs (AMD EPYC).", "Our DFT code, PBEsol+U relaxation (28 atoms, 24 k-points, spin-polarised, 5 steps): 15 s on 16 vCPUs (AMD EPYC).", "Our DFT code, PBEsol+U single point with band energies, 3 runs (28 atoms, 120 k-points, spin-polarised): from 27 s (bands at 29 k-points) to 42 s (bands at 67 k-points) on 16 vCPUs (AMD EPYC), summing to 98 s.", "Our DFT code, PBEsol+U DFPT permittivity and Born charges with their ground state (28 atoms, 72 k-points, further k-points of its own for the field's response, spin-polarised): 2.5 min on 16 vCPUs (AMD EPYC).", "phonopy, phonon spectrum and thermal properties from given force constants (14 atoms): 7 s on 4 vCPUs (AMD EPYC).", "phonopy, phonon density of states from given force constants (14 atoms): 4 s on 4 vCPUs (AMD EPYC).", "Together these used 23 vCPU-hours."]}}